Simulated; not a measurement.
{"series": "RhCl(PF3)2* + AlH3* → Rh(PF3)2* + AlH3Cl*, on the clean faces of conductors", "what_changes": "the face", "about": "These values are gathered from the members' own records, and the series may have further members that aren't given here. A pair of members is compared in the methods that have both. The methods disagree on it if two put it in opposite orders, each by more than any stated margin, and it's otherwise too close to tell if one is within that margin. Signs are counted likewise. A percentage is null where the mean size is within the margin. Agreement between methods doesn't show that they're right.", "quantities": [{"quantity": "the reaction's energy, in eV", "methods_and_checks": ["Plane-wave PAW DFT. rev-vdW-DF2 made the structures and vibrations, from starts that learned potentials proposed, and r²SCAN+rVV10, optB88-vdW and RPBE are single points on those structures. optB88-vdW is close kin to rev-vdW-DF2, so their agreement shows little, and RPBE has no dispersion, so it binds large fragments too weakly. A star marks what is adsorbed. Each fragment is alone in its cell on a clean face, where a film that grows is crowded and rough. Energies are electronic, with no zero-point energy unless they say so. Against 9 binding energies of H, O and small molecules on Ru, Rh and Ir, derived from measurements, the mean absolute error was 0.33 eV (29% of the mean size) in rev-vdW-DF2, 0.49 (43%) in r²SCAN+rVV10, 0.33 (29%) in optB88-vdW and 0.29 (25%) in RPBE. In rev-vdW-DF2, all of them were too strong. RPBE's error is mostly that of NH₃ and two alkanes, which it binds too weakly or not at all. In rev-vdW-DF2, 7 differences between them of over 0.2 eV (0.61 on average) were 25% off, and 100% had the right sign. So rev-vdW-DF2 missed our pass mark (0.2 eV and 25%, with differences under 50% off and 85% right in sign). Trends between faces are barely tested. No measured case had a halogen, a precursor or a large ligand, or was on Mo or a compound. In all 26 whole reactions that were checked against tabulated enthalpies (of metal halides, carbonyls and RuO₄), all four methods put the way from the gaseous precursor to the film too far uphill, by a mean 1.6 to 1.9 eV a molecule (47% to 57% of the mean size). Their spread doesn't show this error, and how it's shared among the steps is unknown."], "members": [{"member": "Rh(111)", "rev-vdW-DF2": -0.64, "r²SCAN+rVV10": -0.61, "optB88-vdW": -0.64, "RPBE": -1.19}, {"member": "RhAl(110)", "rev-vdW-DF2": -1.07, "r²SCAN+rVV10": -1.06, "optB88-vdW": -1.14, "RPBE": -1.18}], "agreement": {"margin": 0.05, "all methods but RPBE": {"on_each_member's_sign": {"agree": 2, "disagree": 0}, "on_each_pair's_order": {"agree": 1, "disagree": 0}}, "all methods": {"on_each_member's_sign": {"agree": 2, "disagree": 0}, "on_each_pair's_order": {"agree": 0, "disagree": 0, "too_close_to_tell": 1}}, "r²SCAN+rVV10 against rev-vdW-DF2": {"on_each_member's_sign": {"agree": 2, "disagree": 0}, "on_each_pair's_order": {"agree": 1, "disagree": 0}, "mean_difference": 0.02, "mean_absolute_difference_as_percent_of_the_mean_size": 2.3, "mean_absolute_difference_in_changes_between_members_as_percent_of_their_mean_size": 4.7}, "optB88-vdW against rev-vdW-DF2": {"on_each_member's_sign": {"agree": 2, "disagree": 0}, "on_each_pair's_order": {"agree": 1, "disagree": 0}, "mean_difference": -0.035, "mean_absolute_difference_as_percent_of_the_mean_size": 4.1, "mean_absolute_difference_in_changes_between_members_as_percent_of_their_mean_size": 16.3}, "RPBE against rev-vdW-DF2": {"on_each_member's_sign": {"agree": 2, "disagree": 0}, "on_each_pair's_order": {"agree": 0, "disagree": 0, "too_close_to_tell": 1}, "mean_difference": -0.33, "mean_absolute_difference_as_percent_of_the_mean_size": 38.6, "mean_absolute_difference_in_changes_between_members_as_percent_of_their_mean_size": 102.3}}}]}